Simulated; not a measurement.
{"formula": "Sr2MgMoO6", "space_group": "I4/m", "property": "relaxed structure and formation energy", "method": {"name": "r²SCAN", "program": "dft", "known_error": "On oxides and halides in our tests, it missed measured formation enthalpies by 0.07 eV per atom and volumes by 1% on average. Its competing phases and elements may have used any of our builds. Put on one zero, their energies agreed within 0.13 meV per atom in nine of ten, but about one magnetic run in fifty ended in another state."}, "notes": ["A learned potential took the relaxation's first steps, and DFT finished it. No distortion of lower symmetry was looked for, except any that an order of spins or orbitals brings, so the crystal may be unstable against one.", "The hull is built from a list of measured and predicted phases of these elements, in the same method. Most of those were relaxed by a learned potential and then loosely by DFT, which in a few left the potential's cell as it was.", "In our tests the cohesive energies of 22 transition metals missed by 0.4 eV per atom on average, and a compound carries its elements' errors in proportion.", "A label such as O1 counts that element's sites, in the structure's order.", "The formation energy is relative to fcc Sr (ferromagnetic in r²SCAN, unlike the real metal; the moments lower that metal by about 8 meV per Sr atom), hcp Mg, bcc Mo and O₂ molecules.", "The gap in r²SCAN is typically 20 to 30% too narrow, by our tests."], "caution": "Some of these results are doubtful; see the notes after them.", "values": {"formation_energy_eV_per_atom": -2.898, "energy_above_hull_meV_per_atom": 0, "cohesive_energy_eV_per_atom": 5.7, "band_gap_eV": 2.57, "gap_is_direct": false, "least_direct_gap_eV": 2.59, "density_g_per_cm3": 5.29, "volume_Å3_per_atom": 12.3, "magnetic_order": "none", "dimensions_of_bonding": 3, "is_polar": false, "nearest_neighbours_Å": {"Mo–O": 1.91, "Mg–O": 2.06, "Sr–O": 2.61}, "neighbours": {"Sr": "12 O (4 at 2.61, 4 at 2.78 and 4 at 3.00 Å) [SrO₁₂ cuboctahedron]", "Mg": "6 O at 2.06 Å [MgO₆ octahedron]", "Mo": "6 O (4 at 1.91 and 2 at 1.92 Å) [MoO₆ octahedron]", "O1": "1 Mo at 1.92 Å, 1 Mg at 2.06 Å and 4 Sr at 2.78 Å", "O2": "1 Mo at 1.91 Å, 1 Mg at 2.06 Å and 4 Sr (2 at 2.61 and 2 at 3.00 Å)"}, "shortest_distances_of_other_pairs_Å": {"Sr–Mg": 3.42, "Sr–Mo": 3.42, "Sr–Sr": 3.93, "Mg–Mo": 3.93}, "lowest_mixture_of_other_formulas": [{"formula": "Sr3MoO6", "space_group": "P1", "share_of_atoms": 0.5, "formation_energy_eV_per_atom": -2.873, "structure_is_by_analogy": true}, {"formula": "SrMoO4", "space_group": "I4_1/a", "share_of_atoms": 0.3, "formation_energy_eV_per_atom": -2.772, "structure_is_from": "the Materials Project"}, {"formula": "MgO", "space_group": "Fm-3m", "share_of_atoms": 0.2, "formation_energy_eV_per_atom": -2.973, "structure_is_from": "the Materials Project"}], "energy_above_that_mixture_meV_per_atom": -36}, "measured": ["Measured at an unlisted temperature, in space group P-1: a = 5.566 Å, b = 5.567 Å, c = 5.582 Å, α = 119.89°, β = 119.90° and γ = 90.00° (Bernuy-Lopez et al., Chemistry of Materials, 2007; COD 4001302). The relaxed volume is 0.2% larger. The relaxed crystal is more symmetric than the measured one: its cell's shape differs by strains of up to 0.4%, and its atoms are displaced by up to 0.13 Å.", "The measured optical gap is 2.7 eV, at room temperature, from the onset of optical absorption, for the crystal whose published structure has space group P-1 (quoted by Berger and Neaton, Physical Review B, 2012).", "Measured: band gap 2.7 eV (powder, diffuse reflectance).", "Measured on Sr2MgMoO6 (P-1): volume 12.29 Å³/atom (diffraction).", "Measured on Sr2MgMoO6 (P-1): volume 12.27 Å³/atom (diffraction)."], "structure": {"cell": {"a": 5.559, "c": 7.96}, "sites": [["Sr", "4d", 0, 0.5, 0.25], ["Mg", "2a", 0, 0, 0], ["Mo", "2b", 0, 0, 0.5], ["O", "4e", 0, 0, 0.259], ["O", "8h", 0.2239, 0.2946, 0]], "relaxed_in": "r²SCAN", "before_relaxation": {"source": "a calculated one from the Materials Project", "space_group": "I4/m", "cell": {"a": 5.639, "c": 8.04}, "sites": [["Sr", "4d", 0, 0.5, 0.25], ["Mg", "2a", 0, 0, 0], ["Mo", "2b", 0, 0, 0.5], ["O", "4e", 0, 0, 0.2582], ["O", "8h", 0.2262, 0.2912, 0]]}}, "notes_on_the_results": {"notes": ["Through its 12 O, Sr shares faces with 6 Sr, 4 Mg and 4 Mo, and corners with 12 Sr. Through its 6 O, Mg shares faces with 8 Sr, and corners with 6 Mo. Through its 6 O, Mo shares faces with 8 Sr, and corners with 6 Mg.", "Another structure of this formula, one from Alexandria in space group P2_1/c, is level with the crystal, and has nearly the same volume.", "The relaxed crystal is itself among the listed phases, one from the Materials Project, and the Materials Project or the COD lists a sample in its space group.", "No moments survive from a start with parallel spins.", "The band gap is indirect, from a point near k = (0.2, 0.2, 0) to the zone-boundary point k = (0.5, 0.5, 0). The least direct gap lies at the zone-boundary point k = (0.5, 0.5, 0). Here k is in the reciprocal axes of the conventional cell."]}, "run_times": {"relaxation_and_ground_state": ["The learned potential PET-MAD, first guess at the structure, which DFT may not use (10 atoms): 12 s on 4 vCPUs (Intel Xeon).", "r²SCAN single point, 2 runs (10 atoms): 7 s (4×4×4 k-mesh, spin-polarised) and 12 s (300 k-points) on 4 vCPUs (AMD EPYC).", "r²SCAN relaxation (10 atoms, 4×4×4 k-mesh, 5 steps): 11 s on 4 vCPUs (AMD EPYC).", "r²SCAN single point with band energies, 2 runs (10 atoms, 4×4×4 k-mesh): 8 s (bands at 32 k-points) and 12 s (bands at 82 k-points) on 4 vCPUs (AMD EPYC).", "Together these used 4.1 vCPU-minutes."]}}